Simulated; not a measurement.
{"material": "amorphous ZrO₂", "defect": "S in place of O", "method": "These results are calculated by density functional theory, in the hybrid HSE06 unless a key names another functional. The film is modelled by 6 periodic cells, with no surface, which were chosen from 12 for a low energy and a wide gap. First the learned potential PET-MAD-S 1.6 quenched them from the melt at about 70 K/ps, with springs to keep hot anions from pairing. r²SCAN then aged each by keeping whichever of over 100 local disturbances lowered it, and r²SCAN+rVV10 relaxed it to zero stress. Plain r²SCAN then relaxed its atoms once more. Each site is a random O atom of a cell. The film only relaxes about the defect, and isn't melted or annealed with it, so an impurity that was there during growth may be bonded otherwise. Our plane-wave PAW DFT code relaxed each charge at fixed volume and spin, first in r²SCAN (500 eV) from distorted starts and from the neighbouring charges' structures, and then in HSE06 (450 eV) from the best of those, at Γ. Spin–orbit coupling and zero-point motion are left out. Charged cells have Kumagai and Oba's correction, and vertical levels that of Gake et al., both in our own code, with the film's dielectric constants from perturbation theory in r²SCAN, at Γ in one to three of its cells.", "known_error": "In our tests, mostly on vacancies, H and main-group guests in oxides and nitrides, a site's thermodynamic level in HSE06 moved by 0.05 eV in VASP at the same structures (root mean square), by 0.2 in a cell four times as large, and by 0.2 with 60% more starts, which moved a mean of six sites by 0.1. Most hardly moved, and a few by 1 eV or more. Those starts moved HSE06's vertical levels by 0.4 eV, and formation energies in both HSE06 and r²SCAN by 0.2, apart from two sites in Si₃N₄. Where we compared them, HSE06's gaps of such cells lay from about 1.5 eV under measured ones (SiO₂ and AlN) to about 1 over (Nb₂O₅), so whether a level near an edge is in a real film's gap isn't settled.", "check_against_measurements": "In HSE06, eleven vertical levels in amorphous oxides were 0.9 eV from measured absorption, photoemission and detrapping energies (root mean square), which misses our bar of 0.6, though an absorption also has the attraction that these leave out. The error in a change was 1.2 eV, against 2.1 for predicting none. HSE06's thermodynamic levels in two silicate glasses failed against redox potentials in melts: under 80% of pairs were in order, and changes were worse than predicting none. A melt compensates each charge and these cells don't, and the errors follow the defect's charge, by about 1 eV for each unit.", "definitions": "A level is the Fermi level at which two relaxed charges are equal in energy, whatever barrier lies between them. A vertical level keeps the atoms of its first charge, and has no attraction between electron and hole. Each method's edges are its own highest filled and lowest empty levels of the same cell with nothing added. They can be tail states, and they and the film's own traps can lie on the miscoordinated atoms that a fast quench leaves. U is the level at which a charge gains an electron less that at which it loses one. It is given only at sites where every carrier is on or beside the defect, so its mean needn't be the difference of the mean levels. A carrier counts as spread if under about half of it lies in a sphere of 15 atoms' volume. So small a cell can't hold a shallow, hydrogen-like state. A state with no unpaired electron is spin-restricted. Each method has its own state of each charge, which is the lowest that it found, except that one with a spread carrier has to be 0.7 eV lower to count, and one with a carrier trapped elsewhere 0.5 eV. Charges that weren't tried can be lower, as the film itself can trap further carriers. A bond is any contact within 0.45 Å of the covalent radii's sum that no third atom bridges at over 80°. Formation energies have the Fermi level at the method's own valence edge, and exchange atoms with orthorhombic S₈ and O₂ molecules. They leave out what the glass itself gained, where undoing the defect shows a gain. An atom's spin or share is that in its Voronoi cell.", "charges_tried": ["+2", "+1", "0", "−1"], "site": "1 of 6", "place_angstrom": [5.75, 9.67, 5.21], "bonds_of_the_O_that_was_there_in_r2scan": "Zr at 2.07, Zr at 2.13, Zr at 2.16, Zr at 2.21 Å", "the_host_cells_atoms_by_number_of_bonds_in_r2scan": {"O": {"2": 1, "3": 48, "4": 23}, "Zr": {"5": 1, "6": 12, "7": 23}}, "structure_before_relaxing_made_from_the_r2scan_host": {"lattice_angstrom": [[10.781, -0.243, 0.271], [-0.239, 11.402, 0.036], [0.272, 0.034, 10.858]], "positions_angstrom": {"O1": [11.08, 0.84, 10.55], "O2": [0.97, 1.37, 7.25], "O3": [10.12, 6.13, 8.56], "O4": [5.57, 4.63, 1.1], "O5": [1.54, 9.35, 1.35], "O6": [9.0, 8.12, 9.72], "O7": [5.75, 11.24, 7.45], "O8": [2.54, 5.81, 5.42], "O9": [9.94, 6.13, 0.72], "O10": [10.01, 3.56, 1.99], "O11": [0.52, 10.02, 9.43], "O12": [8.1, 4.27, 5.64], "O13": [11.04, 8.69, 3.85], "O14": [5.45, 4.95, 3.89], "O15": [10.36, 9.97, 7.36], "O16": [4.99, 7.62, 0.93], "O17": [-0.52, 7.84, 6.15], "O18": [5.62, 1.86, 1.36], "O19": [8.41, 4.07, 10.84], "O20": [6.07, 11.73, 3.92], "O21": [2.15, 5.17, 8.2], "O22": [10.06, 2.67, 4.63], "O23": [7.68, 6.67, 6.72], "O24": [0.89, 3.88, 10.21], "O25": [4.41, 1.62, 6.08], "O26": [2.54, 5.73, 0.32], "O27": [3.29, 10.88, 4.7], "O28": [9.12, -0.2, 4.6], "O29": [1.23, 0.35, 2.14], "O30": [2.76, -0.11, 10.47], "O31": [3.28, 3.02, 0.6], "O32": [5.83, 7.79, 3.59], "O33": [5.27, 1.02, 9.83], "O34": [-0.43, 5.56, 4.37], "O35": [0.93, 6.89, 2.11], "O36": [8.14, 5.87, 2.97], "O37": [4.39, 6.22, 8.71], "O38": [1.71, 8.08, 8.19], "O39": [9.53, 9.22, 1.45], "O40": [6.79, 6.54, 9.44], "O41": [3.18, 8.34, 5.77], "O42": [7.19, 1.91, 5.92], "O43": [7.02, 2.24, 8.62], "O44": [8.09, 4.61, 8.17], "O45": [1.83, 4.36, 2.76], "O46": [7.95, 9.43, 6.35], "O47": [5.34, 3.95, 9.29], "O48": [3.11, 2.7, 8.68], "O49": [8.62, 0.52, 7.54], "O50": [9.14, 12.41, 2.06], "O51": [3.34, 8.42, 10.37], "O52": [5.46, 3.86, 6.73], "O53": [7.6, 7.27, 0.99], "O54": [1.35, 13.51, 4.16], "O55": [4.26, 8.84, 8.1], "O56": [7.71, 1.47, 0.09], "O57": [8.6, 8.17, 4.15], "O58": [2.2, 3.26, 6.22], "O59": [4.01, -0.4, 2.04], "O60": [6.9, -1.09, 1.78], "O61": [2.76, 11.06, 7.49], "O62": [4.19, 2.66, 3.62], "O63": [8.66, 10.75, 9.94], "O64": [9.89, 2.33, 8.91], "O65": [3.8, 6.16, 2.57], "O66": [6.35, 9.64, 9.93], "O67": [5.17, 6.74, 6.21], "O68": [7.3, 2.79, 3.3], "O69": [0.91, -0.24, 4.74], "O70": [3.38, 8.62, 3.16], "O71": [10.54, 3.9, 6.92], "Zr72": [6.19, 6.28, 2.16], "Zr73": [4.95, 2.17, 7.93], "Zr74": [7.76, 9.18, 0.33], "Zr75": [7.16, 0.15, 9.12], "Zr76": [3.02, 6.83, 7.28], "Zr77": [8.75, 6.02, 10.06], "Zr78": [9.77, 7.43, 2.54], "Zr79": [0.27, 10.77, 0.55], "Zr80": [10.62, 0.96, 3.77], "Zr81": [2.57, 9.82, 9.11], "Zr82": [2.13, -1.22, 3.24], "Zr83": [5.73, 3.05, 4.8], "Zr84": [5.13, 9.99, 3.16], "Zr85": [10.4, 0.12, 8.64], "Zr86": [6.22, 5.5, 7.68], "Zr87": [3.86, 4.08, 2.33], "Zr88": [1.07, 3.33, 8.03], "Zr89": [9.64, 2.4, 0.26], "Zr90": [5.27, 7.92, 9.79], "Zr91": [7.38, -0.11, 5.74], "Zr92": [3.96, 6.89, 4.46], "Zr93": [7.01, 7.96, 5.35], "Zr94": [8.51, 2.8, 7.26], "Zr95": [2.76, 7.63, 1.37], "Zr96": [10.51, 8.19, 8.39], "Zr97": [3.4, 4.5, 9.7], "Zr98": [1.14, 4.1, 4.72], "Zr99": [0.68, 5.1, 1.08], "Zr100": [4.07, 1.07, 11.47], "Zr101": [4.12, 10.05, 6.43], "Zr102": [8.82, 4.11, 3.72], "Zr103": [6.63, 3.13, 10.69], "Zr104": [2.4, 1.22, 5.74], "Zr105": [7.3, 1.0, 2.21], "Zr106": [9.49, 5.68, 6.56], "Zr107": [9.9, 9.42, 5.4], "S108": [5.75, 9.67, 5.21]}}, "gap_in_hse06_ev": 5.28, "gap_in_r2scan_ev": 4.11, "levels": [{"charges": "+2/+1", "above_valence_edge_in_hse06_ev": 3.72, "below_conduction_edge_in_hse06_ev": 1.56, "above_valence_edge_in_r2scan_ev": 2.74}, {"charges": "+1/0", "above_valence_edge_in_hse06_ev": 2.12, "below_conduction_edge_in_hse06_ev": 3.16, "above_valence_edge_in_r2scan_ev": 1.06}, {"charges": "0/−1", "above_valence_edge_in_hse06_ev": 4.36, "below_conduction_edge_in_hse06_ev": 0.92, "above_valence_edge_in_r2scan_ev": 3.82, "notes_on_hse06": ["Here the spin changes on the atoms beside the S, and hardly on the S itself."]}, {"charges": "+2/0", "above_valence_edge_in_hse06_ev": 2.92, "below_conduction_edge_in_hse06_ev": 2.36, "above_valence_edge_in_r2scan_ev": 1.9}], "vertical_levels": [{"from_charge": "+2", "to_charge": "+1", "above_valence_edge_in_hse06_ev": 4.93, "below_conduction_edge_in_hse06_ev": 0.35}, {"from_charge": "+1", "to_charge": "+2", "above_valence_edge_in_hse06_ev": 1.32, "below_conduction_edge_in_hse06_ev": 3.96}, {"from_charge": "+1", "to_charge": "0", "above_valence_edge_in_hse06_ev": 4.0, "below_conduction_edge_in_hse06_ev": 1.28}, {"from_charge": "−1", "to_charge": "0", "above_valence_edge_in_hse06_ev": 3.78, "below_conduction_edge_in_hse06_ev": 1.5}], "u_by_charge_in_hse06_ev": {"+1": -1.59, "0": 2.24}, "states_in_hse06": [{"charge": "+2", "unpaired_electrons": 0, "carriers": "on or beside the defect", "lowest_of_the_charges_tried_at_fermi_levels": "below 2.92 eV", "formation_energy_in_r2scan_ev": 1.51, "correction_included_in_hse06_ev": 0.35, "bonds_of_the_added_S": "O at 1.63, Zr at 2.60, Zr at 2.63, Zr at 3.17 Å", "new_bonds_between_anions": ["O46–S108 at 1.63 Å"], "unpaired_electrons_tried_in_either_method": [0, 2], "starts": {"HSE06": 2, "r²SCAN": 14}, "largest_force_ev_per_angstrom": 0.035, "relaxed_positions_of_atoms_that_moved_over_0.15_angstrom": {"O7": [5.84, 11.38, 7.4], "O10": [9.96, 3.65, 1.88], "O12": [7.84, 4.71, 5.31], "O14": [5.8, 5.41, 3.9], "O20": [6.2, 11.6, 3.99], "O25": [4.24, 1.31, 6.27], "O27": [3.62, 10.68, 4.55], "O28": [9.27, -0.21, 4.7], "O36": [8.2, 6.01, 2.97], "O41": [3.48, 8.35, 5.81], "O42": [7.38, 2.11, 5.88], "O44": [8.05, 4.6, 8.02], "O46": [7.84, 9.61, 6.53], "O51": [3.26, 8.3, 10.32], "O55": [4.31, 9.08, 8.21], "O61": [2.53, 10.83, 7.34], "O62": [4.34, 3.16, 3.78], "O67": [5.14, 6.43, 6.15], "O71": [10.41, 3.82, 6.95], "Zr72": [6.04, 6.33, 1.94], "Zr83": [6.02, 3.48, 4.77], "Zr87": [3.67, 4.04, 2.18], "Zr91": [7.54, 0.12, 5.73], "Zr93": [7.18, 6.8, 4.77], "Zr94": [8.58, 2.75, 7.45], "Zr101": [4.2, 10.26, 6.48], "Zr102": [8.95, 4.15, 3.61], "Zr104": [2.29, 1.22, 5.85], "S108": [6.46, 9.03, 5.9]}}, {"charge": "+1", "unpaired_electrons": 1, "carriers": "on or beside the defect", "formation_energy_in_r2scan_ev": 4.25, "correction_included_in_hse06_ev": 0.1, "bonds_of_the_added_S": "O at 2.10, Zr at 2.51, Zr at 2.55, Zr at 2.62, Zr at 2.71 Å", "atoms_with_most_spin": [{"atom": "O46", "spin": 0.47, "from_the_added_atom_angstrom": 2.1, "bonds": "Zr at 2.06, S at 2.10, Zr at 2.16 Å"}, {"atom": "S108", "spin": 0.3}], "other_minima": [{"uncorrected_energy_over_this_in_hse06_ev": 0.53, "unpaired_electrons": 1}], "unpaired_electrons_tried_in_either_method": [1], "starts": {"HSE06": 3, "r²SCAN": 21}, "largest_force_ev_per_angstrom": 0.012, "relaxed_positions_of_atoms_that_moved_over_0.15_angstrom": {"O7": [5.8, 11.39, 7.44], "O10": [9.96, 3.65, 1.86], "O12": [7.86, 4.7, 5.3], "O14": [5.81, 5.4, 3.94], "O16": [4.88, 7.55, 0.83], "O20": [6.19, 11.65, 3.99], "O22": [10.12, 2.73, 4.5], "O25": [4.24, 1.33, 6.26], "O27": [3.53, 10.73, 4.58], "O28": [9.26, -0.16, 4.63], "O32": [5.82, 7.81, 3.36], "O42": [7.37, 2.09, 5.89], "O44": [8.04, 4.6, 8.0], "O45": [1.69, 4.32, 2.68], "O46": [8.05, 9.64, 6.5], "O53": [7.49, 7.27, 0.86], "O55": [4.29, 9.0, 8.15], "O57": [8.72, 8.09, 4.22], "O61": [2.52, 10.86, 7.37], "O62": [4.35, 3.15, 3.78], "O67": [5.05, 6.48, 6.19], "Zr72": [6.06, 6.29, 1.94], "Zr78": [9.9, 7.54, 2.58], "Zr83": [6.03, 3.45, 4.77], "Zr87": [3.66, 4.03, 2.2], "Zr91": [7.56, 0.04, 5.77], "Zr93": [7.18, 6.84, 4.74], "Zr94": [8.56, 2.75, 7.43], "Zr101": [4.17, 10.24, 6.45], "Zr102": [8.95, 4.16, 3.61], "S108": [6.24, 9.15, 5.56]}}, {"charge": "0", "unpaired_electrons": 0, "lowest_of_the_charges_tried_at_fermi_levels": "above 2.92 eV and below 4.36 eV", "formation_energy_in_r2scan_ev": 5.31, "bonds_of_the_added_S": "Zr at 2.48, Zr at 2.52, Zr at 2.54, Zr at 2.56 Å", "other_minima": [{"uncorrected_energy_over_this_in_hse06_ev": 0.33, "unpaired_electrons": 0}], "unpaired_electrons_tried_in_either_method": [0], "starts": {"HSE06": 2, "r²SCAN": 16}, "largest_force_ev_per_angstrom": 0.018, "relaxed_positions_of_atoms_that_moved_over_0.15_angstrom": {"O8": [2.58, 5.96, 5.46], "O9": [9.89, 5.97, 0.7], "O10": [10.32, 3.26, 2.23], "O14": [5.74, 4.42, 3.61], "O16": [5.05, 7.78, 1.04], "O19": [8.48, 4.01, 10.7], "O20": [6.31, 12.7, 4.05], "O22": [9.14, 2.11, 4.87], "O25": [4.25, 1.51, 6.22], "O27": [2.92, 11.02, 4.87], "O28": [8.99, -0.4, 4.31], "O32": [5.86, 7.54, 3.6], "O34": [-0.45, 5.33, 4.32], "O36": [8.19, 5.7, 2.93], "O41": [3.17, 8.47, 5.85], "O42": [6.83, 2.05, 6.34], "O45": [1.93, 4.47, 2.81], "O46": [7.88, 9.54, 6.25], "O50": [9.24, 12.1, 1.89], "O52": [5.27, 3.97, 6.72], "O53": [7.66, 7.32, 1.13], "O54": [0.83, 13.81, 4.31], "O59": [4.13, -0.51, 1.88], "O60": [7.04, -1.09, 1.64], "O61": [2.65, 10.98, 7.7], "O62": [3.76, 2.7, 3.86], "O63": [8.66, 10.7, 9.76], "O65": [3.91, 6.11, 2.69], "O68": [7.89, 2.86, 2.17], "O69": [0.7, -0.1, 4.66], "Zr72": [6.29, 6.1, 2.19], "Zr74": [7.89, 9.15, 0.2], "Zr78": [9.63, 7.35, 2.42], "Zr80": [10.42, 0.99, 3.71], "Zr81": [2.51, 9.75, 9.25], "Zr83": [5.48, 2.87, 4.9], "Zr84": [5.12, 9.42, 2.27], "Zr91": [7.56, 0.23, 5.65], "Zr92": [3.95, 7.14, 4.5], "Zr95": [2.58, 7.53, 1.41], "Zr98": [1.33, 4.38, 4.75], "Zr101": [4.02, 10.3, 6.52], "Zr102": [8.75, 3.92, 3.73], "Zr104": [2.24, 1.38, 5.6], "S108": [5.65, 10.04, 4.62]}}, {"charge": "−1", "unpaired_electrons": 1, "carriers": "on or beside the defect", "lowest_of_the_charges_tried_at_fermi_levels": "above 4.36 eV", "formation_energy_in_r2scan_ev": 9.13, "correction_included_in_hse06_ev": 0.02, "bonds_of_the_added_S": "Zr at 2.38, Zr at 2.42, Zr at 2.52, Zr at 2.73 Å", "atoms_with_most_spin": [{"atom": "Zr91", "spin": 0.33, "from_the_added_atom_angstrom": 2.7, "bonds": "O at 2.06, O at 2.09, O at 2.19, O at 2.22, O at 2.25, O at 2.33, S at 2.73 Å"}, {"atom": "Zr101", "spin": 0.27, "from_the_added_atom_angstrom": 2.4, "bonds": "O at 2.03, O at 2.08, O at 2.11, O at 2.14, O at 2.35, S at 2.38, O at 2.60 Å"}], "other_minima": [{"uncorrected_energy_over_this_in_hse06_ev": 0.35, "unpaired_electrons": 1}], "unpaired_electrons_tried_in_either_method": [1], "starts": {"HSE06": 2, "r²SCAN": 16}, "largest_force_ev_per_angstrom": 0.018, "relaxed_positions_of_atoms_that_moved_over_0.15_angstrom": {"O1": [11.13, 0.98, 10.43], "O5": [1.29, 9.27, 1.38], "O7": [5.84, 11.17, 7.6], "O8": [2.03, 5.83, 5.51], "O9": [10.29, 6.35, 1.08], "O12": [8.12, 4.07, 5.61], "O13": [11.75, 8.53, 4.21], "O14": [5.67, 4.59, 3.64], "O16": [4.99, 7.41, 0.7], "O20": [6.25, 11.53, 3.85], "O22": [10.06, 2.72, 4.48], "O23": [7.53, 6.5, 6.25], "O25": [4.37, 1.36, 6.27], "O32": [6.42, 8.17, 2.88], "O35": [1.43, 6.84, 2.42], "O36": [7.84, 6.02, 3.35], "O37": [4.29, 6.26, 8.84], "O38": [1.7, 8.01, 8.44], "O39": [9.52, 9.36, 1.36], "O40": [6.78, 6.7, 9.01], "O41": [2.81, 8.32, 5.86], "O42": [7.26, 1.71, 5.89], "O46": [8.19, 9.23, 6.01], "O50": [9.27, 12.39, 1.93], "O51": [3.52, 8.75, 10.49], "O52": [5.55, 3.66, 6.66], "O53": [7.52, 6.96, 0.71], "O57": [9.26, 8.36, 3.84], "O60": [6.9, -0.94, 1.49], "O61": [2.56, 11.07, 7.54], "O62": [4.19, 2.56, 3.75], "O65": [3.96, 6.25, 2.81], "O66": [6.47, 9.57, 9.89], "O67": [4.69, 6.3, 6.32], "O68": [7.47, 2.64, 3.29], "O70": [3.48, 8.76, 2.97], "Zr74": [7.76, 9.01, 0.37], "Zr77": [8.49, 6.02, 9.85], "Zr78": [10.57, 7.85, 2.39], "Zr79": [0.16, 10.98, 0.5], "Zr82": [2.34, -1.0, 3.18], "Zr83": [5.87, 2.88, 4.74], "Zr84": [5.31, 9.94, 3.0], "Zr86": [6.06, 5.5, 7.45], "Zr87": [3.95, 4.05, 2.49], "Zr90": [5.24, 8.01, 9.59], "Zr91": [7.42, -0.34, 5.8], "Zr92": [2.53, 7.26, 4.25], "Zr93": [7.57, 7.72, 4.64], "Zr95": [3.04, 7.59, 1.25], "Zr99": [0.76, 5.11, 1.23], "Zr101": [4.19, 10.42, 6.53], "Zr107": [10.15, 9.44, 5.44], "S108": [5.57, 8.92, 5.3]}}]}